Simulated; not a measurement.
{"material": "amorphous SiO₂/largely crystalline HfO₂ with an oxide layer of 50% Ce and 50% Gd", "family": "dipole layers between amorphous silica and largely crystalline hafnia", "design": {"dopant": "Ce", "codopant": "Gd", "share": 50}, "added_cations_1e14_per_cm2": {"Ce": 3.63, "Gd": 3.63}, "method": "Learned potentials made this structure. NEP89 quenched the two films, and PET-MAD relaxed them, and then, with every mass set to 25 u, melted the middle of the stack at 5000 K, held it at 3200 K for 4.5 ps, cooled it to 1400 K in 9 ps and then to 100 K, and relaxed it. r²SCAN in VASP at 420 eV (PAW, Γ point, dipole correction) then relaxed it for up to 12 steps, towards 0.12 eV/Å. Atoms tagged 0 stayed where the potentials put them, and those tagged 2 moved as one body. A threshold shift is the vacuum step of a blank, which is the same stack with a layer of HfO₂, less this stack's. The learned potential is poor for open 4f shells, so it melted Y in place of Gd, and only the DFT relaxation tells the two apart. There Gd is trivalent, with its 4f electrons held in the core, so their levels are left out of the gap. Our DFT code has no PAW file of Eu, Gd or Yb with 4f in the core, so VASP calculated these cells. The undoped ones are our DFT code's.", "check_against_measurements": "This method missed its check: for six elements, differences between mean shifts were 0.32 V off, where 0.25 was allowed and predicting no change gives 0.44. That supports a large change's direction, and not its size. The other quantities are unchecked. No measured shift was compared for Ce. Measured with Gd alone, in other stacks: about −0.35 V from a cap of unknown dose, though +0.11 V without the gate's silicon overlayer (Caraveo-Frescas et al., Applied Physics Letters, 2012).", "limits": "There is no silicon channel, gate metal or fixed charge, and the layer was put at the interface by hand. The potentials have no explicit long-range electrostatics. PET-MAD's energies favour large dipoles more than r²SCAN's do, so it probably exaggerates differences between layers. The slab's free faces can set its gap. The melt's height is fixed by an assumed volume for each oxide, which the added thickness mostly repeats.", "note": "This is one small glass. Its step scatters from glass to glass by 0.6 to 1.2 V, depending on the layer, so only the mean of many is a prediction. A state's shares are of its weight inside VASP's PAW spheres, and another division would give other shares.", "zero_of_the_shifts": "The blank only adds HfO₂ to HfO₂, which should shift nothing, yet its vacuum step lies 0.26 ± 0.05 V from that of the stack with no layer, for an unknown cause. So the zero of these shifts is unsure by about that much, and those from the blank were mostly more negative than the measured ones.", "threshold_shift_of_all_cells_V": {"mean": -0.372, "standard_error": 0.061, "cells": 125, "mean_from_the_stack_with_no_layer": -0.116}, "r2SCAN": {"vacuum_step_hafnia_less_silica_eV": -0.81, "slab_gap_eV": 1.39, "highest_filled_state_shares": {"Si": 0.0, "O": 0.9, "Hf": 0.07, "Gd": 0.01, "Ce": 0.02}, "lowest_empty_state_shares": {"Si": 0.0, "O": 0.02, "Hf": 0.0, "Gd": 0.0, "Ce": 0.98}, "threshold_shift_V": -1.042, "largest_force_left_eV_per_angstrom": 0.144, "dopants": {"Ce": {"effective_coordination_number": 5.61, "oxygen_bond_angstrom": 2.246, "share_of_its_oxygens_on_Si": 0.26, "share_of_its_oxygens_on_Hf": 0.74}, "Gd": {"effective_coordination_number": 4.23, "oxygen_bond_angstrom": 2.225, "share_of_its_oxygens_on_Si": 0.56, "share_of_its_oxygens_on_Hf": 0.44}}, "Si_O_Si_bridges": 42, "oxygens_on_one_Si": 12, "O_O_bonds": 0}, "structure_from_the_learned_potentials": {"cell_angstrom": [10.5, 10.5, 29.0], "elements": "Si Si Si O O O O O Si O O O O O O O O O Si O Si O O O Si O O O O O Si O Si O O Si Si O Si Si Si O O O Si O O O Si O O Si O Si Si O O O O O O O O Si O O O Si Si O Si Si Hf O O Hf Hf O Hf O O O O O O Hf O Hf O Hf Hf O O Hf Hf O O O O Hf O O Hf O O O O Hf Hf Hf O Hf O O O O O Hf O O O O O Hf O Hf Hf O Hf O O O Hf O Hf O O O O O Hf O O O O Gd O Gd O Ce Ce O O O Gd O O Gd O O O Ce O O Ce O", "tags": "1010001100100101101101001010101101011000111101100110110100011001010110001221222122211212222212121222111211211122111121211121212211112222212111211111111111111111111111", "positions_angstrom": [[6.169, 7.489, 11.062], [5.356, 6.507, 5.71], [5.494, 1.65, 9.041], [4.18, 5.397, 5.549], [1.628, 4.806, 5.478], [1.114, 8.47, 7.644], [4.927, 2.658, 10.162], [6.883, 3.19, 11.925], [8.049, 5.33, 5.922], [6.78, 2.412, 8.375], [1.16, 0.247, 12.129], [6.089, 2.103, 5.858], [2.906, 4.525, 7.773], [4.4, 3.741, 12.468], [0.042, 10.028, 5.845], [9.68, 1.892, 13.012], [7.674, 7.005, 11.212], [6.75, 5.894, 5.117], [2.826, 5.599, 9.016], [9.912, 7.395, 16.442], [1.043, 8.726, 6.052], [5.558, 7.809, 9.609], [2.514, 9.02, 5.493], [9.442, 9.755, 8.178], [0.566, 1.714, 9.388], [4.476, 9.098, 7.396], [5.859, 8.96, 11.82], [7.927, 3.803, 6.43], [3.457, 9.777, 11.057], [8.487, 1.21, 6.627], [0.199, 4.719, 10.255], [1.952, 0.915, 9.705], [0.017, 8.71, 8.802], [10.239, 5.18, 11.718], [3.513, 2.834, 5.836], [1.917, 10.218, 10.802], [10.046, 0.657, 12.023], [0.571, 7.324, 5.392], [4.574, 1.642, 6.209], [4.758, 7.742, 8.23], [5.416, 2.644, 11.724], [9.918, 1.14, 10.418], [5.699, 0.229, 9.834], [8.98, 4.102, 14.305], [0.358, 5.767, 5.83], [0.753, 3.256, 9.828], [0.874, 9.054, 10.174], [5.62, 6.753, 7.293], [9.351, 6.058, 8.356], [1.361, 5.732, 9.713], [9.246, 4.874, 9.436], [4.083, 9.208, 5.815], [3.756, 5.202, 10.293], [1.099, 5.133, 16.899], [9.804, 0.37, 7.049], [9.638, 7.419, 9.204], [4.896, 7.964, 5.091], [0.142, 5.61, 7.451], [4.504, 1.344, 7.814], [9.179, 9.842, 12.342], [2.93, 5.702, 12.953], [0.369, 1.413, 7.754], [4.37, 0.25, 5.392], [4.03, 5.292, 11.898], [9.456, 5.36, 5.095], [5.326, 6.354, 11.944], [3.315, 7.041, 8.397], [5.013, 10.274, 11.254], [9.991, 2.798, 14.388], [8.207, 6.273, 7.242], [3.06, 4.377, 6.15], [7.349, 2.369, 6.839], [8.661, 5.974, 15.725], [9.959, 5.251, 23.853], [6.462, 8.058, 23.908], [8.354, 10.39, 19.757], [1.212, 9.209, 23.477], [9.961, 0.001, 23.854], [8.209, 3.958, 23.482], [3.064, 1.243, 20.217], [1.211, 7.739, 22.087], [1.209, 5.214, 21.895], [2.959, 5.251, 23.848], [3.984, 9.048, 14.127], [5.006, 8.718, 18.7], [2.961, 1.375, 22.378], [9.57, 1.863, 15.678], [8.212, 9.208, 23.482], [6.457, 2.808, 23.909], [6.46, 1.372, 22.384], [1.21, 3.959, 23.477], [8.208, 2.487, 22.095], [10.109, 3.888, 19.763], [2.961, 6.625, 22.379], [8.352, 4.988, 19.747], [4.719, 10.464, 21.896], [7.989, 8.744, 18.559], [2.961, 8.061, 23.904], [4.716, 5.215, 21.897], [4.711, 3.959, 23.479], [6.632, 1.988, 16.127], [2.858, 3.872, 19.963], [1.181, 10.34, 19.719], [8.211, 7.738, 22.093], [1.248, 6.28, 18.119], [10.073, 4.675, 16.646], [8.21, 5.212, 21.898], [6.11, 3.483, 17.173], [9.887, 7.745, 18.451], [4.111, 10.361, 15.847], [4.713, 7.739, 22.09], [9.958, 1.373, 22.381], [2.888, 6.451, 20.249], [2.932, 9.228, 19.972], [1.555, 3.84, 17.829], [6.455, 5.991, 20.104], [8.21, 10.462, 21.899], [4.618, 10.446, 19.705], [6.46, 5.249, 23.856], [9.976, 9.184, 20.031], [7.827, 3.498, 18.522], [8.424, 6.2, 18.188], [1.209, 10.464, 21.895], [3.147, 2.508, 18.366], [9.964, 8.06, 23.905], [2.993, 7.874, 18.455], [4.714, 9.209, 23.479], [1.208, 2.488, 22.087], [1.246, 5.048, 19.824], [6.469, 0.686, 20.181], [4.19, 0.749, 17.85], [3.382, 1.372, 14.968], [6.462, 6.622, 22.382], [4.711, 2.489, 22.089], [9.96, 6.624, 22.38], [6.461, 10.499, 23.857], [2.962, 0.001, 23.847], [9.94, 1.192, 20.216], [2.958, 2.811, 23.902], [1.145, 8.835, 18.3], [4.539, 5.088, 19.822], [1.342, 1.304, 18.258], [9.961, 2.81, 23.906], [10.01, 6.415, 20.205], [1.035, 3.159, 14.442], [3.072, 3.493, 14.657], [5.118, 3.359, 19.015], [8.178, 4.823, 12.41], [6.026, 9.882, 15.496], [5.98, 8.006, 14.249], [6.408, 7.244, 17.864], [8.371, 6.643, 13.776], [4.386, 6.205, 18.16], [0.944, 7.856, 13.471], [9.695, 7.746, 12.27], [5.139, 1.087, 12.223], [6.874, 5.119, 16.376], [7.914, 0.406, 15.963], [3.151, 8.649, 16.584], [2.082, 5.443, 15.697], [7.311, 7.66, 15.989], [2.566, 7.406, 14.543], [4.752, 6.662, 14.92], [8.635, 0.747, 17.95], [9.942, 2.485, 17.982], [4.062, 3.392, 16.708]]}, "structure_after_r2SCAN": {"cell_angstrom": [10.5, 10.5, 29.0], "elements": "Si Si Si O O O O O Si O O O O O O O O O Si O Si O O O Si O O O O O Si O Si O O Si Si O Si Si Si O O O Si O O O Si O O Si O Si Si O O O O O O O O Si O O O Si Si O Si Si Hf O O Hf Hf O Hf O O O O O O Hf O Hf O Hf Hf O O Hf Hf O O O O Hf O O Hf O O O O Hf Hf Hf O Hf O O O O O Hf O O O O O Hf O Hf Hf O Hf O O O Hf O Hf O O O O O Hf O O O O Gd O Gd O Ce Ce O O O Gd O O Gd O O O Ce O O Ce O", "tags": "1010001100100101101101001010101101011000111101100110110100011001010110001221222122211212222212121222111211211122111121211121212211112222212111211111111111111111111111", "positions_angstrom": [[6.219, 7.527, 11.013], [5.356, 6.507, 5.71], [5.495, 1.647, 9.038], [4.18, 5.397, 5.549], [1.628, 4.806, 5.478], [1.114, 8.47, 7.644], [4.912, 2.658, 10.144], [6.924, 3.186, 11.858], [8.049, 5.33, 5.922], [6.78, 2.412, 8.375], [1.136, 0.315, 12.11], [6.089, 2.103, 5.858], [2.906, 4.525, 7.773], [4.461, 3.788, 12.422], [0.042, 10.028, 5.845], [9.689, 2.046, 12.912], [7.741, 7.113, 11.123], [6.75, 5.894, 5.117], [2.841, 5.598, 9.008], [10.018, 7.506, 16.308], [1.043, 8.726, 6.052], [5.562, 7.838, 9.59], [2.514, 9.02, 5.493], [9.442, 9.755, 8.178], [0.579, 1.729, 9.371], [4.476, 9.098, 7.396], [5.871, 8.976, 11.788], [7.927, 3.803, 6.43], [3.444, 9.785, 11.064], [8.487, 1.21, 6.627], [0.223, 4.726, 10.259], [1.955, 0.913, 9.69], [0.017, 8.71, 8.802], [10.261, 5.198, 11.711], [3.513, 2.834, 5.836], [1.906, 10.238, 10.81], [10.028, 0.753, 11.999], [0.571, 7.324, 5.392], [4.574, 1.642, 6.209], [4.758, 7.742, 8.23], [5.45, 2.657, 11.69], [9.912, 1.161, 10.378], [5.689, 0.227, 9.832], [9.011, 4.258, 14.207], [0.358, 5.767, 5.83], [0.776, 3.268, 9.813], [0.851, 9.067, 10.189], [5.62, 6.753, 7.293], [9.351, 6.058, 8.356], [1.384, 5.738, 9.709], [9.256, 4.877, 9.441], [4.083, 9.208, 5.815], [3.827, 5.205, 10.234], [1.197, 5.202, 16.759], [9.804, 0.37, 7.049], [9.655, 7.413, 9.195], [4.896, 7.964, 5.091], [0.142, 5.61, 7.451], [4.504, 1.344, 7.814], [9.144, 9.968, 12.387], [2.98, 5.802, 12.819], [0.369, 1.413, 7.754], [4.37, 0.25, 5.392], [4.106, 5.33, 11.831], [9.456, 5.36, 5.095], [5.458, 6.319, 11.868], [3.315, 7.041, 8.397], [5.0, 10.287, 11.257], [10.05, 2.978, 14.257], [8.207, 6.273, 7.242], [3.06, 4.377, 6.15], [7.349, 2.369, 6.839], [8.747, 6.081, 15.636], [10.064, 5.352, 23.659], [6.568, 8.158, 23.714], [8.452, 10.473, 19.577], [1.318, 9.31, 23.283], [10.066, 0.102, 23.66], [8.315, 4.059, 23.288], [3.178, 1.344, 20.04], [1.316, 7.84, 21.892], [1.315, 5.315, 21.701], [3.065, 5.352, 23.654], [4.076, 9.122, 14.017], [5.1, 8.809, 18.58], [3.066, 1.476, 22.184], [9.696, 2.031, 15.552], [8.318, 9.309, 23.287], [6.563, 2.909, 23.715], [6.565, 1.473, 22.19], [1.316, 4.06, 23.282], [8.314, 2.588, 21.901], [10.211, 3.991, 19.584], [3.067, 6.726, 22.184], [8.468, 5.075, 19.571], [4.824, 10.565, 21.702], [8.077, 8.775, 18.504], [3.067, 8.162, 23.71], [4.822, 5.316, 21.703], [4.816, 4.059, 23.285], [6.785, 2.13, 15.928], [2.959, 3.962, 19.774], [1.289, 10.422, 19.549], [8.317, 7.839, 21.898], [1.341, 6.347, 17.974], [10.168, 4.776, 16.492], [8.315, 5.312, 21.704], [6.224, 3.572, 17.023], [9.993, 7.833, 18.316], [4.168, 10.42, 15.719], [4.819, 7.84, 21.896], [10.064, 1.473, 22.187], [2.984, 6.535, 20.078], [3.038, 9.338, 19.821], [1.648, 3.89, 17.655], [6.563, 6.047, 19.907], [8.315, 10.563, 21.705], [4.725, 10.546, 19.54], [6.566, 5.35, 23.661], [10.09, 9.288, 19.857], [7.93, 3.589, 18.357], [8.552, 6.274, 18.012], [1.314, 10.565, 21.7], [3.246, 2.583, 18.2], [10.069, 8.161, 23.71], [3.106, 7.957, 18.347], [4.82, 9.31, 23.285], [1.314, 2.588, 21.893], [1.353, 5.125, 19.665], [6.581, 0.782, 19.995], [4.293, 0.828, 17.689], [3.352, 1.408, 14.882], [6.568, 6.723, 22.188], [4.817, 2.59, 21.895], [10.065, 6.724, 22.186], [6.567, 10.6, 23.663], [3.068, 0.102, 23.653], [10.03, 1.287, 20.021], [3.064, 2.912, 23.708], [1.266, 8.894, 18.168], [4.64, 5.151, 19.65], [1.451, 1.374, 18.092], [10.066, 2.911, 23.712], [10.113, 6.506, 20.036], [1.088, 3.345, 14.23], [3.157, 3.559, 14.544], [5.23, 3.434, 18.861], [8.136, 4.936, 12.306], [6.092, 9.994, 15.383], [6.092, 8.097, 14.173], [6.504, 7.334, 17.771], [8.398, 6.784, 13.698], [4.488, 6.288, 18.019], [1.026, 8.021, 13.388], [9.775, 7.858, 12.227], [5.152, 1.108, 12.209], [6.957, 5.224, 16.257], [8.047, 0.5, 15.705], [3.289, 8.696, 16.474], [2.21, 5.52, 15.587], [7.417, 7.782, 15.904], [2.664, 7.468, 14.442], [4.847, 6.695, 14.738], [8.745, 0.773, 17.74], [10.044, 2.554, 17.829], [4.186, 3.462, 16.576]]}, "run_times": ["melt and quench of 2 cells with the learned potential PET-MAD, 64 runs (166 atoms): 2,301 to 6,951 s each on 4 vCPUs (AMD EPYC, Intel Xeon).", "r²SCAN relaxation in VASP, 128 runs (166 atoms): 1,410 to 22,341 s each on 16 vCPUs (AMD EPYC, Intel Xeon).", "HSE06 single point in VASP, 4 runs (166 atoms): 1,555 to 2,785 s each on 16 vCPUs (AMD EPYC, Intel Xeon)."]}